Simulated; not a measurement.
{"formula": "ScGa5", "space_group": "Cmmm", "property": "electric field gradients and quadrupole couplings", "method": {"name": "r²SCAN", "program": "dft", "known_error": "In our tests on 74 crystals, 83 quadrupole couplings of various elements lay typically 10% from the measured ones, and within 25% four times in five, though small ones can be far off."}, "notes": ["The gradients are for atoms at rest. Vzz is the tensor's principal value of largest size. A coupling is the size of eQVzz/h, for the isotope's tabulated quadrupole moment Q (Stone, IAEA, INDC(NDS)-0833, 2021). A site's number counts its element's sites in the structure's order."], "caution": "Some of these results are doubtful; see the notes after them.", "values": {"sites": {"Sc": {"Vzz_1e21_V_per_m2": 0.71, "asymmetry": 0.13, "isotope": "45Sc", "quadrupole_coupling_size_MHz": 3.77, "highest_NQR_line_MHz": 0.807}, "Ga1": {"Vzz_1e21_V_per_m2": 8.91, "asymmetry": 0.18, "Vzz_axis": "along b", "isotope": "69Ga", "quadrupole_coupling_size_MHz": 36.9, "highest_NQR_line_MHz": 18.5}, "Ga2": {"Vzz_1e21_V_per_m2": -2.43, "asymmetry": 0.06, "Vzz_axis": "along a", "isotope": "69Ga", "quadrupole_coupling_size_MHz": 10.1, "highest_NQR_line_MHz": 5.03}, "Ga3": {"Vzz_1e21_V_per_m2": 2.37, "asymmetry": 0.71, "Vzz_axis": "along a", "isotope": "69Ga", "quadrupole_coupling_size_MHz": 9.82, "highest_NQR_line_MHz": 5.31}}}, "structure": {"cell": {"a": 4.112, "b": 12.999, "c": 3.885}, "sites": [["Sc", "2a", 0, 0, 0], ["Ga", "2c", 0.5, 0, 0.5], ["Ga", "4i", 0, 0.3387, 0], ["Ga", "4j", 0, 0.1736, 0.5]], "relaxed_in": "r²SCAN", "starting_structure": "a calculated one from the Alexandria database"}, "ground_state": {"method": "r²SCAN", "program": "dft", "energy_above_hull_meV_per_atom": 127, "magnetic_order": "none"}, "notes_on_the_results": {"notes": ["By Löwdin's projections, Ga1's p orbital along the axis of Vzz holds 0.56 electrons, and the two across it 0.77 each on average; Ga2's p orbital along the axis of Vzz holds 0.68 electrons, and the two across it 0.62 each on average; Ga3's p orbital along the axis of Vzz holds 0.62 electrons, and the two across it 0.69 each on average. These counts move charge from anions to cations, so they compare only between sites with like neighbours, and to about 0.03 electron. In our tests such counts followed large changes of a gradient, but not always those of about 10%.", "At Sc, a coarser mesh of k-points may change the gradient by up to a quarter, or by 0.04 × 10²¹ V/m² where it is small."]}, "run_times": {"this_property": ["r²SCAN single point with electric field gradients (6 atoms, 3,822 k-points): 18 s on 16 vCPUs (Intel Xeon).", "r²SCAN single point with electric field gradients (6 atoms, 1,728 k-points): 33 s on 4 vCPUs (Intel Xeon).", "r²SCAN single point (6 atoms, 864 k-points): 33 s on 4 vCPUs (Intel Xeon).", "Together these used 9.2 vCPU-minutes."]}}